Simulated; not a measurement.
{"formula": "SiC", "space_group": "F-43m", "property": "the electronic and static permittivities, Born charges and optical vibrations at Γ", "method": {"name": "the dielectric response, starting from the crystal as relaxed in r²SCAN", "program": "our DFT code", "run_in": "r²SCAN", "as_run": ["Our DFT code calculated the response to a field and the vibrations at Γ by perturbation theory in r²SCAN, for the relaxed crystal."], "by_quantity": ["birefringence: r²SCAN, of the electrons alone, at long wavelengths; in size", "refractive index: r²SCAN, of the electrons alone, at long wavelengths"], "in_general": "Perturbation theory gives the electronic permittivity and, except in most magnets, the Born charges. Where it can't take the ground state's functional, another stands in. Harmonic vibrations give the ions' part. Against measurements, r²SCAN's electronic permittivity was typically 5% off (HSE06's 2%), at worst 31% high or 66% low, and the top frequency 3%. Across 120 crystals, r²SCAN's static permittivity was typically 4% off below 20, and 21% above. Our DFT code gives the electrons' response and force constants. A repeat uses VASP. Our own scripts take slopes where runs give only forces or Berry phases, impose symmetry and sum rules, find the modes, and apply Gonze and Lee's formulas."}, "notes": ["Our DFT code calculated the response to a field and the vibrations at Γ by perturbation theory in r²SCAN, for the relaxed crystal."], "structure": {"cell": {"a": 4.356}, "sites": [["Si", "4a", 0, 0, 0], ["C", "4c", 0.25, 0.25, 0.25]], "relaxed_in": "r²SCAN", "starting_structure": "a measured one from the Crystallography Open Database"}, "values": {"electronic_permittivity": 6.52, "static_permittivity": 9.8, "refractive_index": 2.554, "birefringence": 0, "lowest_optical_vibration_at_Γ_in_cm⁻¹": 799, "highest_vibration_at_Γ_without_the_longitudinal_shift_in_cm⁻¹": 799, "highest_vibration_at_Γ_with_the_longitudinal_shift_in_cm⁻¹": 979}, "notes_on_the_results": {"notes": ["Electronic permittivity ε∞, with the ions held: 6.52. Well below the gap and above the vibrations, the mean gives a refractive index of 2.554.", "Born charges in e, as means over directions: Si +2.72, C −2.72.", "Static permittivity, with the ions free and the cell held: 9.80. The ions' part comes from the vibration at 799 cm⁻¹, whose kinetic energy is 70% C and 30% Si.", "Optical vibrations at Γ, without the longitudinal shift, in cm⁻¹: 799* (×3). Those marked * are infrared-active. With the field that a long polar wave brings, the highest frequency in any direction is 979 cm⁻¹."]}, "run_times": {"this_calculation": ["Our DFT code, r²SCAN DFPT Γ-point phonons, permittivity and Born charges with their ground state (2 atoms, 432 k-points, 576-point k-mesh for the field's response in a reduced basis): 23 s on 4 vCPUs (Intel Xeon)."]}}